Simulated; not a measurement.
{"formula": "Zn3In2S6", "space_group": "P3m1", "property": "an insulator's band gap by Slater's half-occupation idea, a semilocal stand-in for GW", "method": {"name": "the DFT-1/2 method, starting from the crystal as relaxed in r²SCAN+rVV10", "program": "VASP 6.6.1; Quantum ESPRESSO 7.5 for the free atoms' tabulated potentials", "run_in": "PBEsol-1/2", "in_general": "Ferreira, Marques and Teles's method (2008) adds to PBEsol the change in an atom's potential on losing half an electron, cut off to give the widest gap. It is self-consistent, without spin–orbit coupling. Against Tran and Blaha's measured gaps (2017), ours average 0.3 eV too wide for 32 semiconductors (at worst 1.0), and too narrow for five wide-gap oxides (0.5), seven wide-gap halides (1.0), and copper(I) oxide and halides (0.9). Quantum ESPRESSO's atomic code gives that change in the potential, and VASP the levels. Our own scripts trim the change, add it to the PAW data, choose the shells and radii, and find the band edges.", "caveats": ["Its base functional and its rule for d shells were kept here partly because the alternatives overshot measured gaps further, and this crystal may have been among those compared."]}, "structure": {"cell": {"a": 3.859, "c": 18.157}, "sites": [["Zn", "1a", 0, 0, 0], ["Zn", "1a", 0, 0, 0.4221], ["Zn", "1b", "1/3", "2/3", 0.5892], ["In", "1b", "1/3", "2/3", 0.1845], ["In", "1c", "2/3", "1/3", 0.7957], ["S", "1a", 0, 0, 0.2401], ["S", "1a", 0, 0, 0.556], ["S", "1a", 0, 0, 0.8764], ["S", "1b", "1/3", "2/3", 0.0461], ["S", "1b", "1/3", "2/3", 0.3847], ["S", "1b", "1/3", "2/3", 0.7232]], "relaxed_in": "r²SCAN+rVV10", "starting_structure": "a calculated one from the Materials Project"}, "values": {"band_gap_in_PBEsol-1/2_in_eV": 0.4, "excess_of_the_least_direct_gap_over_the_band_gap_in_PBEsol-1/2_in_eV": 0}, "notes_on_the_results": {"notes": ["Band gap in PBEsol-1/2, by VASP, on the structure that r²SCAN+rVV10 gave: 0.40 eV, direct, at Γ.", "In plain PBEsol, the valence top's projection on the atoms' orbitals is 73% S p and 18% Zn d. Zn 3d came to hold a quarter of it once another shell had been corrected. Half an electron was taken from each of S 3p and Zn 3d.", "The radii were scanned on a coarser k-mesh, where plain PBEsol gives a gap of 0.08 eV. With S 3p's potential cut off at 1.84, 2.16 and 2.52 Å, the gap is 0.33, 0.38 and 0.32 eV, against 0.19 without it, so 2.15 Å was taken, at the peak of a curve through those. With Zn 3d's potential cut off at 0.80, 0.94 and 1.10 Å, the gap is 0.37, 0.38 and 0.37 eV, against 0.13 without it, so 0.94 Å was taken.", "With the correction, the projection is 78% S p and 14% Zn d at the valence top, and 34% S p, 30% In s, 22% S s and 11% Zn s at the conduction bottom.", "Band gap in r²SCAN+rVV10 itself, by our DFT code in the ground state: 0.32 eV, direct, at Γ."]}, "run_times": {"this_calculation": ["VASP, PBEsol-1/2 ground state and band-edge search, with the coarser runs that choose the correction (11 atoms, 144 k-points): 6.5 min on 16 vCPUs (AMD EPYC)."]}}